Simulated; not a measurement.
{"material": "amorphous Ti₅₀Hf₃₀La₂₀ oxide", "nominal_atomic_percent": {"Hf": 10.34, "La": 6.9, "O": 65.52, "Ti": 17.24}, "how_its_cells_were_made": "The learned potential PET-MAD-S 1.6 cooled 6 melts of about 98 atoms (starting temperature 4000 to 4400 K) at 88 to 96 K/ps, with its pressure corrected to DFT's, to 45% of their starting temperature, and then to 300 K in a few ps. VASP, in r²SCAN+rVV10 without spin, then relaxed each glass's atoms and volume at 0 K. Springs kept the hot anions from pairing. So fast a quench leaves more disorder than a real glass has, and the composition may really crystallise or unmix.", "cells": 6, "density": {"method": "The volume that VASP's r²SCAN+rVV10 gave after the learned potential's quench.", "known_error": "It was 4% from the measured density (root mean square) in 45 oxide glasses and dense films.", "g_per_cm3": 6.17}, "thermal_conductivity": {"method": "Calculated by the harmonic theory of Allen and Feldman, in r²SCAN+rVV10 without spin, by our plane-wave PAW DFT code. That relaxed each cell's atoms again at its volume, to 0.003 eV/Å, and found its force constants by perturbation theory, at 500 eV and Γ. They were interpolated to 4×4×4 wavevectors, with the long-ranged forces of the Born charges. A mode's diffusivity sums its couplings to the others by the heat flux, and we gave that sum's delta function a Gaussian's standard deviation of 1.1 to 1.2 meV, which is four spacings of the lower half of the modes. The modes have Bose–Einstein statistics, and the structure is frozen at every temperature. Anharmonicity, the long free paths of sound waves, any electrons' heat and a film's interfaces are left out.", "known_error": "It usually reads low, and it failed its check on films. For about 55 bulk oxide glasses at room temperature, it gave a median 0.8 of the measured value, and 0.65 to 1.1 for eight in ten. About a quarter of those were measured as diffusivities, which we multiplied by our own heat capacities. For 19 oxide and nitride films the median was 0.8 too, but that range was 0.5 to 1.6, and it predicted the changes between one laboratory's films no better than assuming none. In–Zn and In–Ga–Zn oxides read 0.45 to 0.75, and no oxide of Hf or Zr could be checked. Other temperatures are nearly unchecked, and the cold values can be much lower still, as Si₃N₄'s was at 100 K.", "numerical_tests": "In tests on three to fourteen oxide cells each, other k-points, a higher cutoff or HSE06 moved the value at 300 K by under 2%. Twice the atoms moved Al₂O₃'s by 2%, and SiO₂'s by −1 ± 8%. VASP's force constants, with our own sum, agreed within 3% in two cells.", "cautions": ["Some of these results are doubtful; see the notes after them."], "at_300_k_w_per_m_k": 0.869, "its_standard_error_over_the_cells": 0.01, "by_cell_at_300_k_w_per_m_k": {"1": 0.882, "2": 0.855, "3": 0.898, "4": 0.875, "5": 0.812, "6": 0.89}, "thermal_diffusivity_at_300_k_mm2_per_s": 0.35, "by_temperature_w_per_m_k": {"100 K": 0.399, "150 K": 0.573, "200 K": 0.704, "250 K": 0.8, "300 K": 0.869, "400 K": 0.955, "500 K": 1.0, "600 K": 1.03}, "notes_on_the_results": {"cautions": ["In cell 3, some interpolated modes away from Γ are imaginary, and are left out.", "In cell 3, halving or doubling the Gaussian changes the value at 100 K by 16%."]}}, "minimum_thermal_conductivity": {"method": "Cahill and Pohl's formula, for comparison, with the speeds of sound from Voigt's averages of VASP's r²SCAN+rVV10 elastic constants. For those a learned potential proposed how the ions follow a strain.", "known_error": "For about 75 oxides and nitrides, the value at 300 K was a median 1.0 times the measured one, and 0.7 to 1.6 for eight in ten. Such cells' Young's moduli average about a fifth under the measured ones, so the speeds are probably a tenth low.", "longitudinal_and_transverse_speeds_km_per_s": [5.29, 2.72], "at_300_k_w_per_m_k": 0.97, "at_high_temperature_w_per_m_k": 1.1}, "thermodynamics": {"method": "Our harmonic sums over the same r²SCAN+rVV10 modes of our DFT code, at constant volume.", "known_error": "They weren't checked against measurements. They leave out anharmonicity, expansion, the glass transition and the configurational entropy.", "heat_capacity_j_per_g_k": {"100 K": 0.162, "150 K": 0.248, "200 K": 0.316, "250 K": 0.366, "300 K": 0.403, "400 K": 0.449, "500 K": 0.476, "600 K": 0.492}, "vibrational_entropy_at_300_k_j_per_k_and_mole_of_atoms": 19.5, "zero_point_energy_mev_per_atom": 68.8}, "vibrations": {"method": "Our sums over the same harmonic r²SCAN+rVV10 modes and Allen–Feldman diffusivities of our DFT code, with the cells pooled. A participation ratio is 1 where all atoms share a mode's energy equally.", "known_error": "They weren't checked against measurements. In four cells of various glasses, VASP's wavenumbers agreed within about 5 cm⁻¹ (root mean square). So small a cell describes the lowest band poorly, and overstates a localised mode's participation ratio.", "columns": ["per cent of the modes", "their mean diffusivity in mm²/s", "per cent of the conductivity at 300 K", "their mean participation ratio at Γ", "per cent of the infrared intensity at Γ, by the Born charges of every cell"], "by_wavenumber_per_cm": {"0 to 50": [1.5, 0.915, 5.2, 0.15, 0.1], "50 to 100": [7.2, 0.473, 12.8, 0.19, 0.8], "100 to 150": [9.0, 0.374, 12.4, 0.26, 2.2], "150 to 200": [8.4, 0.338, 10.1, 0.38, 3.9], "200 to 250": [8.2, 0.319, 9.1, 0.43, 6.8], "250 to 300": [8.6, 0.327, 9.2, 0.43, 9.6], "300 to 350": [8.1, 0.334, 8.4, 0.41, 11.0], "350 to 400": [7.6, 0.33, 7.3, 0.41, 11.5], "400 to 450": [7.1, 0.322, 6.2, 0.39, 10.4], "450 to 500": [6.9, 0.3, 5.2, 0.36, 9.7], "500 to 550": [6.0, 0.284, 3.9, 0.33, 8.1], "550 to 600": [5.1, 0.293, 3.1, 0.3, 7.8], "600 to 650": [4.1, 0.307, 2.4, 0.28, 7.0], "650 to 700": [3.0, 0.306, 1.5, 0.28, 4.3], "700 to 750": [2.8, 0.305, 1.3, 0.28, 2.3], "750 to 800": [3.2, 0.256, 1.1, 0.23, 1.9], "800 to 850": [2.4, 0.203, 0.6, 0.14, 1.6], "850 to 900": [0.8, 0.16, 0.1, 0.08, 0.8], "900 to 950": [0.1, 0.023, 0.0, 0.02, 0.1]}}, "dielectric_response": {"method": "Perturbation theory in r²SCAN+rVV10 by our DFT code, on a shifted 2×2×2 mesh, with the ions' part from the harmonic modes at Γ. One soft mode can dominate that part in a cell, so these are medians over every cell.", "known_error": "These weren't themselves checked against measurements. In 356 oxide cells both constants were a median 2% above those of a method in VASP, whose static constant erred by about 25% against measured oxides. That one was 1.6 to 1.8 times too high for five of nine films with much La or Zr, and only 0.4 to 0.6 of the four highest measured constants, those of Nb₂O₅, SrTa₂O₆, LaLuO₃ and a bismuth borate.", "electronic_dielectric_constant": 4.84, "static_dielectric_constant": 23.7, "mean_born_charges_e": {"Hf": 5.21, "La": 4.43, "O": -2.57, "Ti": 4.89}}, "run_times": ["r²SCAN+rVV10 relaxation, perturbation theory with a field and Allen–Feldman sums in our DFT code, 6 runs (96 to 101 atoms): 572 to 730 s each on 16 vCPUs (AMD EPYC)."]}